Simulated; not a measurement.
{"formula": "K4Y3PaS8", "space_group": "R-3m", "property": "magnetic ground state among collinear orders", "method": {"name": "r²SCAN+rVV10", "program": "dft", "known_error": "On compounds of Ce, Yb and the actinides in our tests, it told rightly whether a magnet has a net moment or is an antiferromagnet in 29 of 41, and gave moments to 30 of 43 that have no magnetic order. Its competing phases and elements may have used any of our builds. Put on one zero, their energies agreed within 0.13 meV per atom in nine of ten, but about one magnetic run in fifty ended in another state."}, "notes": ["The moments are spins alone, and a site's is that within a sphere whose radius is about 0.4 of its atom's shortest bond.", "The values with spin–orbit coupling rest on a further run, with no atom moved and the spins started along c. All the others leave it out.", "The polarisation is averaged over about 0.1 eV.", "Few compounds of Pa have been made, so a missing competing phase is likelier than usual.", "A partly filled 5f shell has several states in r²SCAN, and a calculation can end in one that is up to 0.1 eV per atom above the lowest, with another gap and another ranking of the magnetic orders.", "The moments on protactinium are the spins alone, without the orbital moment, which opposes the spin and is usually as large or larger. The real moments on protactinium, and their order, may be quite different, or they may vanish.", "r²SCAN+rVV10 can give a metal moments that are too large, or that the real one lacks, and can choose the wrong order."], "caution": "Some of these results are doubtful; see the notes after them.", "values": {"magnetic_order": "ferromagnetic", "kind_of_order_is_decided_in_this_method": true, "net_moment_μB_per_formula_unit": 1.71, "magnetisation_T": 0.049, "site_moments_μB": {"Y": 0.04, "Pa": 1.12}, "spin_polarisation_at_fermi_level_percent": 71, "with_spin_orbit": {"sizes_of_spin_moments_μB": {"Pa": 1.01}, "net_spin_moment_μB_per_formula_unit": 1.6}, "without_it_on_the_same_k_points": {"sizes_of_spin_moments_μB": {"Pa": 1.12}, "net_spin_moment_μB_per_formula_unit": 1.74}, "list_of_orders": [{"order": "parallel spins", "energy_meV_per_magnetic_atom": 0}, {"order": "spins opposed in 2/3 of the Pa–Pa pairs at 8.06 Å and 1/3 at 8.64 Å", "energy_meV_per_magnetic_atom": 0.6}, {"order": "spins opposed in none of the Pa–Pa pairs at 8.06 Å and all at 8.64 Å", "energy_meV_per_magnetic_atom": 2.7}, {"order": "spins opposed in 2/3 of the Pa–Pa pairs at 8.06 Å and 2/3 at 8.64 Å", "energy_meV_per_magnetic_atom": 8.0}]}, "structure": {"cell": {"a": 8.065, "c": 21.842}, "sites": [["K", "3a", 0, 0, 0], ["K", "9e", 0.5, 0, 0], ["Y", "9d", 0.5, 0, 0.5], ["Pa", "3b", 0, 0, 0.5], ["S", "6c", 0, 0, 0.235], ["S", "18h", 0.167, 0.833, 0.569]], "relaxed_in": "r²SCAN+rVV10", "starting_structure": "a calculated one from the Alexandria database"}, "ground_state": {"method": "r²SCAN+rVV10", "program": "dft", "energy_above_hull_meV_per_atom": 34}, "notes_on_the_results": {"notes": ["By their coarse meshes of k-points, the list's energies can be several meV off.", "This is the lowest state found from seven collinear starts. The list's distances and energies, per Pa, are from rougher runs with fewer k-points, on the structure relaxed from parallel spins. With the full k-points, and relaxed only where that promised a gain, the best other state lies 5.9 meV per Pa higher. The list leaves out the state without moments, which lies at +507.", "The ground state's Fermi level lies about 0.6 eV above a gap of about 2.4 eV, with 2 electrons between them for every 16 atoms. It isn't a half-metal: the minority spin has a gap of 2.83 eV, but the Fermi level lies 0.18 eV above it. r²SCAN puts the filled 5f levels of protactinium too high and the empty ones too low, which can close a gap, and then makes its magnetic order and spin polarisation unreliable."]}}